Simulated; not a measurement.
{"formula": "MnV2O4", "space_group": "Fd-3m", "property": "relaxed structure and ground state", "method": {"name": "r²SCAN0", "program": "dft", "in_general": "The crystal is relaxed with density functional theory in a plane-wave PAW code, using r²SCAN0, a hybrid of r²SCAN with a quarter of exact exchange, with spin. DFT starts from a learned potential's guess (PET-MAD or PET-OMat) where that lies near the starting structure, and from the starting structure too where the guess goes far. A few collinear magnetic orders are tried wherever a moment survives, and the relaxation keeps the starting symmetry unless such an order lowers it. All this is at 0 K, for perfectly ordered crystals, without zero-point energy, spin–orbit coupling, a Hubbard U or long-range dispersion forces. Here r²SCAN relaxes each crystal first and searches its magnetic orders. r²SCAN0 then relaxes it again on a coarser k-mesh, and its energy is corrected to the usual mesh by the change that r²SCAN shows between the two. In HSE06, where we tested it, that leaves an error of about 2 meV per atom in an insulator, and up to 20 in a metal. Where both functionals give a crystal no moments and a gap of over 0.15 eV, and r²SCAN shows that the coarser mesh displaces its structure, that is corrected in the same way."}, "structure": {"origin_choice": 2, "cell": {"a": 8.496}, "sites": [["Mn", "8a", 0.125, 0.125, 0.125], ["V", "16d", 0.5, 0.5, 0.5], ["O", "32e", 0.2632, 0.2632, 0.2632]], "relaxed_in": "r²SCAN0", "starting_structure": "a measured one from the Crystallography Open Database", "before_relaxation": {"space_group": "Fd-3m", "origin_choice": 2, "cell": {"a": 8.52}, "sites": [["Mn", "8a", 0.125, 0.125, 0.125], ["V", "16d", 0.5, 0.5, 0.5], ["O", "32e", 0.2633, 0.2633, 0.2633]]}}, "values": {"volume_Å3_per_atom": 10.95, "density_g_per_cm3": 4.78, "formation_energy_eV_per_atom": -2.896, "band_gap_eV": 3.86, "least_direct_gap_eV": 4.04, "magnetic_order": "ferrimagnetic", "net_spin_moment_μB_per_formula_unit": 3.0, "largest_atomic_spin_moment_μB": 4.08}, "measured": ["Measured at an unlisted temperature: a = 8.520 Å (Comptes Rendus Hebdomadaires des Seances de l'Academie des Sciences 255, 2244, 1962; COD 9014940). The relaxed volume is 0.8% smaller. In the measured cell, the relaxed fractional coordinates put every atom within 0.01 Å of its measured place."], "notes_on_the_results": {"notes": ["Relaxed MnV₂O₄: space group Fd-3m, 14 atoms in the primitive cell, 10.95 Å³ per atom, 4.78 g/cm³", "Neighbours: Mn has 4 O at 2.03 Å [MnO₄ tetrahedron]. V has 6 O at 2.02 Å [VO₆ octahedron, angles 83 to 97°]. O has 3 V at 2.02 Å and 1 Mn at 2.03 Å. The shortest V–V distance is 3.00 Å, Mn–V 3.52 Å and Mn–Mn 3.68 Å.", "Formation energy: −2.896 eV per atom, from antiferromagnetic δ-Mn (space group Im-3m, not its usual form), bcc V (space group Im-3m, ferromagnetic in the lowest state that our search found in r²SCAN0, unlike the real metal) and O₂ molecules.", "Magnetism: undecided, since the states that were compared may fill their orbitals differently. The results here are for the one that ends lowest, which is ferrimagnetic, with a net moment of 3.00 μB per formula unit (μ₀M = 0.456 T). That doubt is from r²SCAN's search. Spins are opposed in half of the V–V pairs at 3.00 Å and in 3/4 of the Mn–V pairs at 3.52 Å. The moments within atomic spheres, whose radii are about 0.4 of each atom's shortest bond and so grow with it, are Mn 4.08; V 1.58 and −1.54; O 0.02 μB. r²SCAN searched the magnetic orders from 11 collinear starts, and its best with opposed spins was then relaxed in r²SCAN0, as were parallel spins. In r²SCAN0 it lies 18.9 meV per Mn or V atom below them.", "This order shifts atoms by up to 0.02 Å, which is averaged out in the structure above. Before that averaging, Mn has 4 O (3 at 2.03 and 1 at 2.05 Å).", "r²SCAN had relaxed the crystal to 10.85 Å³ per atom.", "Band gap (r²SCAN0): 3.86 eV, indirect. Both edges belong to the minority spin. The least direct gap within one spin is 4.04 eV, at L. On this structure r²SCAN's gap is 0.23 eV, from L to a point near k = (0.76, 0.54, 0.15), and its least direct gap within one spin is 0.50 eV. Here k is in the reciprocal axes of the conventional cell."]}, "run_times": {"this_calculation": ["r²SCAN single point, 11 runs (14 atoms, spin-polarised): from 4 s (4×4×4 k-mesh) to 29 s (6×6×6 k-mesh) on 4 vCPUs, summing to 1.8 min.", "r²SCAN single point, 3 runs (spin-polarised): from 15 s (14 atoms, 6×6×6 k-mesh) to 52 s (28 atoms, 64 k-points, light settings) on 16 vCPUs, summing to 1.8 min.", "r²SCAN relaxation, 3 runs (spin-polarised): from 6 s (14 atoms, 5×5×5 k-mesh, 5 steps) to 38 s (28 atoms, 64 k-points, 8 steps) on 16 vCPUs (AMD EPYC), summing to 51 s.", "r²SCAN single point, 6 runs (spin-polarised, light settings): from 16 s (14 atoms, 5×5×5 k-mesh) to 59 s (28 atoms, 64 k-points) on 4 vCPUs, summing to 2.8 min.", "r²SCAN single point (28 atoms, 64 k-points, spin-polarised, light settings): 19 s on 16 vCPUs (AMD EPYC).", "r²SCAN0 single point, 2 runs (14 atoms, 4×4×4 k-mesh, spin-polarised): 24 to 42 s each on 16 vCPUs.", "PBEsol+U single point, 2 runs (14 atoms, 16 k-points, spin-polarised): 6 to 10 s each on 4 vCPUs (Intel Xeon).", "PBEsol+U search for the lowest filling of the orbitals, 2 runs (14 atoms, 16 k-points, spin-polarised, light settings): 1.9 to 2.2 min each on 4 vCPUs (Intel Xeon).", "PBEsol+U single point, 4 runs (14 atoms, 16 k-points, spin-polarised): 5 to 37 s each on 4 vCPUs, summing to 82 s.", "r²SCAN0 single point, 3 runs (14 atoms, 4×4×4 k-mesh, spin-polarised): 1.9 to 6.8 min each on 16 vCPUs, summing to 11 min.", "r²SCAN0 relaxation (14 atoms, 4×4×4 k-mesh, spin-polarised, 5 steps): 94 s on 16 vCPUs (Intel Xeon).", "r²SCAN0 relaxation (14 atoms, 4×4×4 k-mesh, spin-polarised, 8 steps): 20 min on 16 vCPUs (AMD EPYC).", "r²SCAN single point with band energies, 2 runs (14 atoms, 6×6×6 k-mesh, spin-polarised): 9 s (bands at 29 k-points) and 12 s (bands at 102 k-points) on 16 vCPUs (AMD EPYC).", "r²SCAN single point with band energies (14 atoms, 6×6×6 k-mesh, bands at 11 k-points, spin-polarised): 14 s on 4 vCPUs (AMD EPYC).", "r²SCAN0 single point with band energies (14 atoms, 4×4×4 k-mesh, bands at 1 k-point, spin-polarised): 47 s on 16 vCPUs (Intel Xeon).", "Together these used 11 vCPU-hours."]}}